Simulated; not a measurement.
{"formula": "K6Na3GaSb4", "space_group": "P6_3/mmc", "property": "point defect", "of": {"defect": "Mg on Na's site"}, "method": {"name": "HSE06 supercell at one k-point, with the atoms held where r²SCAN+rVV10 left them after a search in PBEsol, and corrected for its size", "program": "VASP 6.6.1, with our DFT code for the band gap and the permittivities, and pydefect 0.10.1 for the correction"}, "notes": ["Charges from +1 to −1 were calculated, in a supercell of 56 atoms whose images lie 10.1 Å apart. There, at one mean-value k-point, away from Γ, VASP relaxed eleven defect structures with PBEsol, and then, with r²SCAN+rVV10, the best at each charge that the defect held. A relaxation stops, often at its first step in the second functional, once it is predicted to gain under 4 meV more in the first or 8 meV in the second, and that gain is counted. One that runs out of steps may have up to 50 meV left. The size correction (after Kumagai and Oba) uses a static permittivity of 9.8 to 12.2 by axis.", "Only the nearest neighbours are listed, so longer bonds may be left out.", "A shallow level's depth isn't the hybrid's own, since the model takes its mass and permittivity from the study in r²SCAN.", "The remaining notes are on the crystal's structure and ground state.", "Without spin–orbit coupling, a narrow gap in r²SCAN+rVV10 of a compound of Sb, Te, Hg or Tl can be too wide as well as too narrow."], "structure": {"cell": {"a": 10.103, "c": 10.422}, "sites": [["K", "12k", 0.208, 0.416, 0.5384], ["Na", "6h", 0.1153, 0.2306, 0.25], ["Ga", "2c", "1/3", "2/3", 0.25], ["Sb", "2a", 0, 0, 0], ["Sb", "6h", 0.482, 0.964, 0.25]], "relaxed_in": "r²SCAN+rVV10", "starting_structure": "a calculated one from the Materials Project"}, "values": {"host_band_gap_eV": 1.38, "stable_charges": [1, 0], "further_charges_may_be_stable": true, "transition_levels": [{"charges": "+1/0", "above_valence_band_eV": 1.35, "below_conduction_band_eV": 0.03, "kind": "shallow donor"}]}, "ground_state": {"method": "r²SCAN+rVV10", "program": "our DFT code", "energy_above_hull_meV_per_atom": 0, "magnetic_order": "none"}, "notes_on_the_results": {"notes": ["VASP then ran HSE06 on three of the defect's structures and on the perfect cell, with the atoms held. Those are the states that were stable in r²SCAN or might become so, and the hybrid hasn't tested any other charge. The valence-band top is the perfect cell's highest level, moved by r²SCAN's step from its k-point to the true top, and the gap of 1.4 eV is HSE06's by our DFT code. These values leave out spin–orbit coupling, which narrows the ground state's gap by 0.07 eV.", "As the Fermi level rises through the gap, the defect's charge goes from +1 to 0. (+1/0) is shallow: no deeper state of its electron was found, and a hydrogen-like model with a calculated band mass of 0.28 free-electron masses binds it by roughly 0.03 eV. No negative state was found to be stable in the gap (but no starting structure put a second electron into the first one's distortion).", "Counting from the valence-band top, the study from r²SCAN+rVV10's energies, in the same gap, has (+1/0) at 1.18 eV. That study's energy at a charge of 0 isn't plain r²SCAN's, whose self-interaction tends to spread a carrier. The trapped electron's energy is taken from its orbital, as calculated in the same structure without that carrier. Not all of that study's levels are settled.", "At a charge of +1, it has 4 Sb at 3.06 to 3.17 Å, 2 Na at 3.48 Å, 6 K at 3.49 to 3.91 Å and 1 Ga at 3.76 Å, where Na had 4 Sb at 3.30 to 3.38 Å, 6 K at 3.42 to 3.85 Å, 2 Na at 3.49 Å and 1 Ga at 3.82 Å."], "on_the_method": {"known_error": "Twenty donors' levels were 0.13 eV from measured ones on average, but the eight deeper than 0.1 eV were 0.3 off and the worst 1.2."}}, "run_times": {"this_property": ["Our DFT code, r²SCAN single point (28 atoms, 3×3×3 k-mesh): 24 s on 4 vCPUs (AMD EPYC).", "Our DFT code, r²SCAN single point (28 atoms, 4×4×4 k-mesh): 7 s on 16 vCPUs (AMD EPYC).", "Our DFT code, r²SCAN single point with band energies, 3 runs (28 atoms, 3×3×3 k-mesh): from 12 s (bands at 6 k-points) to 18 s (bands at 18 k-points) on 16 vCPUs (AMD EPYC), summing to 45 s.", "Our DFT code, r²SCAN single point with band energies (28 atoms, 3×3×3 k-mesh, bands at 4 k-points): 36 s on 4 vCPUs (AMD EPYC).", "Our DFT code, HSE06 single point with band energies (28 atoms, 2×2×2 k-mesh, bands at 1 k-point): 2.2 min on 32 vCPUs (AMD EPYC).", "Our DFT code, r²SCAN DFPT Γ-point phonons, permittivity and Born charges with their ground state (28 atoms, 3×3×3 k-mesh, 4×4×4 k-mesh for the density and further k-points of its own for the field's response): 5.2 min on 16 vCPUs (AMD EPYC).", "pydefect, finite-size charge corrections, 17 runs: 2 to 4 s each on 4 vCPUs, summing to 43 s.", "Its runs, timed or not, include those on the perfect crystal, and the semilocal search for the defect's structures."]}}